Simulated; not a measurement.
{"material": "amorphous SiO₂/largely crystalline HfO₂ with an oxide layer of 75% Pb and 25% Ce", "family": "dipole layers between amorphous silica and largely crystalline hafnia", "design": {"dopant": "Pb", "codopant": "Ce", "share": 25}, "added_cations_1e14_per_cm2": {"Ce": 1.81, "Pb": 5.44}, "method": "Learned potentials made this structure. NEP89 quenched the two films, and PET-MAD relaxed them, and then, with every mass set to 25 u, melted the middle of the stack at 5000 K, held it at 3200 K for 4.5 ps, cooled it to 1400 K in 9 ps and then to 100 K, and relaxed it. r²SCAN at 500 eV (PAW, Γ point, dipole correction) then relaxed it for up to 12 steps, towards 0.12 eV/Å. Atoms tagged 0 stayed where the potentials put them, and those tagged 2 moved as one body. The undoped stacks' and crystalline oxides' values were calculated beforehand in the DFT code, with the same PAW files. A threshold shift is the vacuum step of a blank, which is the same stack with a layer of HfO₂, less this stack's.", "check_against_measurements": "This method missed its check: for six elements, differences between mean shifts were 0.32 V off, where 0.25 was allowed and predicting no change gives 0.44. That supports a large change's direction, and not its size. The other quantities are unchecked. No measured shift was compared for Ce. No measured shift was compared for Pb.", "limits": "There is no silicon channel, gate metal or fixed charge, and the layer was put at the interface by hand. The potentials have no explicit long-range electrostatics. PET-MAD's energies favour large dipoles more than r²SCAN's do, so it probably exaggerates differences between layers. The slab's free faces can set its gap. The melt's height is fixed by an assumed volume for each oxide, which the added thickness mostly repeats.", "note": "This is one small glass. Its step scatters from glass to glass by 0.6 to 1.2 V, depending on the layer, so only the mean of many is a prediction. A state's shares are as the DFT code divides it among the atoms, and another division would give other shares.", "zero_of_the_shifts": "The blank only adds HfO₂ to HfO₂, which should shift nothing, yet its vacuum step lies 0.26 ± 0.05 V from that of the stack with no layer, for an unknown cause. So the zero of these shifts is unsure by about that much, and those from the blank were mostly more negative than the measured ones.", "threshold_shift_of_all_cells_V": {"mean": -0.707, "standard_error": 0.065, "cells": 122, "mean_from_the_stack_with_no_layer": -0.448}, "r2SCAN": {"vacuum_step_hafnia_less_silica_eV": -1.727, "slab_gap_eV": 1.094, "highest_filled_state_shares": {"O": 0.72, "Si": 0.03, "Hf": 0.01, "Pb": 0.24, "Ce": 0.0}, "lowest_empty_state_shares": {"O": 0.03, "Si": 0.0, "Hf": 0.0, "Pb": 0.0, "Ce": 0.97}, "threshold_shift_V": 0.266, "largest_force_left_eV_per_angstrom": 0.1, "dopants": {"Ce": {"effective_coordination_number": 3.77, "oxygen_bond_angstrom": 2.152, "share_of_its_oxygens_on_Si": 0.0, "share_of_its_oxygens_on_Hf": 1.0}, "Pb": {"effective_coordination_number": 3.67, "oxygen_bond_angstrom": 2.372, "share_of_its_oxygens_on_Si": 0.59, "share_of_its_oxygens_on_Hf": 0.47}}, "Si_O_Si_bridges": 44, "oxygens_on_one_Si": 8, "O_O_bonds": 0}, "structure_from_the_learned_potentials": {"cell_angstrom": [10.5, 10.5, 30.0], "elements": "O Si O O O O O O O O O O O Si Si Si O O Si Si O O O O Si Si O Si Si O Si O Si O O O O Si O Si Si O O O Si O O O O O Si O O O O O O O Si O Si O Si O O Si Si Si Si O O O Hf O O Hf Hf O O O O O O O O O O O O Hf O O O Hf O Hf O O O O O O Hf O Hf O O Hf Hf Hf O O Hf O O O Hf Hf O O O O Hf O Hf Hf O Hf O Hf O Hf O O Hf Hf O O O Hf O O O Hf Pb O Pb O Pb Ce Ce Pb Pb O O O O O Pb O O O", "tags": "011001110001000011001101111100011001001110000010100101100001111000110011111211222221112122211112112122211122112122221122112121221122211222111212111111111111111111", "positions_angstrom": [[9.02, 7.674, 6.226], [7.558, 6.733, 14.57], [3.38, 6.648, 10.69], [6.569, 7.898, 8.836], [5.704, 0.952, 7.878], [3.149, 8.478, 12.542], [7.265, 6.391, 12.963], [2.577, 1.851, 9.675], [7.184, 9.766, 6.288], [5.627, 4.313, 5.66], [6.888, 3.154, 7.545], [1.13, 3.13, 11.561], [9.786, 10.264, 6.186], [10.114, 6.482, 6.564], [3.222, 9.884, 6.506], [6.782, 3.162, 5.917], [0.159, 7.811, 12.832], [2.059, 6.099, 12.866], [4.653, 4.762, 6.926], [9.652, 3.538, 6.201], [5.861, 6.108, 10.621], [0.777, 6.451, 10.574], [3.261, 10.345, 8.058], [5.804, 2.828, 9.899], [6.023, 5.774, 12.171], [2.148, 6.106, 9.803], [2.014, 9.902, 10.41], [0.557, 6.44, 12.168], [9.175, 4.836, 8.823], [6.327, 1.685, 5.426], [5.993, 0.391, 6.354], [6.962, 10.192, 10.261], [3.004, 9.909, 11.727], [0.166, 2.249, 6.059], [3.303, 5.57, 6.501], [10.183, 5.15, 12.586], [5.41, 5.811, 7.892], [2.508, 6.942, 6.918], [4.472, 10.18, 11.097], [5.357, 2.892, 11.44], [7.712, 8.868, 9.567], [2.224, 7.022, 8.511], [3.272, 8.268, 6.426], [9.987, 6.098, 8.156], [8.67, 9.215, 6.717], [1.891, 0.118, 5.885], [8.506, 8.15, 10.753], [4.352, 3.371, 7.762], [5.955, 1.534, 12.087], [10.084, 5.055, 5.754], [0.534, 0.724, 6.588], [9.622, 4.167, 10.237], [1.067, 7.062, 6.207], [2.549, 0.467, 12.826], [6.086, 4.118, 12.272], [8.748, 9.251, 8.338], [8.274, 3.358, 5.345], [9.363, 3.619, 7.784], [5.638, 2.512, 8.351], [3.769, 3.211, 11.524], [6.006, 10.429, 11.583], [4.687, 6.332, 12.938], [10.107, 3.751, 11.729], [4.597, 10.316, 5.786], [0.81, 0.624, 8.218], [6.348, 6.304, 9.092], [2.426, 3.165, 10.587], [3.342, 6.897, 12.267], [2.168, 0.381, 9.108], [7.698, 5.417, 9.087], [6.486, 9.554, 12.831], [2.319, 4.497, 9.64], [2.238, 4.13, 17.431], [7.165, 8.735, 20.976], [8.8, 6.695, 20.171], [2.011, 0.742, 24.222], [2.088, 9.299, 17.023], [2.209, 8.096, 18.824], [3.76, 7.141, 24.654], [3.76, 9.948, 24.595], [7.259, 9.95, 24.603], [7.262, 1.891, 24.653], [3.761, 4.699, 24.6], [7.344, 3.815, 20.909], [5.548, 3.149, 18.892], [8.191, 6.537, 17.536], [9.0, 4.745, 22.646], [0.543, 4.754, 16.56], [9.009, 7.466, 22.839], [9.01, 0.744, 24.225], [5.509, 9.993, 22.641], [8.813, 8.977, 18.859], [3.729, 5.921, 20.933], [5.397, 9.978, 20.45], [6.313, 1.086, 17.401], [2.011, 5.993, 24.227], [8.19, 5.268, 15.04], [6.219, 7.15, 15.341], [8.999, 9.994, 22.641], [0.125, 9.008, 20.851], [7.258, 4.701, 24.608], [5.509, 4.745, 22.646], [5.512, 0.744, 24.226], [3.728, 3.363, 21.029], [5.41, 4.436, 20.464], [3.945, 8.643, 20.999], [3.76, 1.889, 24.652], [0.261, 3.33, 23.127], [8.782, 10.108, 20.55], [2.165, 4.646, 20.507], [2.008, 4.741, 22.644], [9.747, 1.195, 19.877], [3.762, 8.579, 23.124], [2.011, 2.214, 22.835], [5.511, 7.466, 22.841], [2.008, 9.99, 22.64], [3.948, 7.271, 19.491], [9.054, 4.843, 16.857], [0.258, 9.948, 24.592], [0.261, 7.141, 24.652], [3.084, 5.452, 18.573], [7.063, 0.719, 20.193], [0.261, 8.578, 23.123], [5.504, 8.623, 18.89], [7.26, 3.334, 23.13], [0.147, 7.757, 19.275], [7.262, 7.142, 24.655], [3.761, 3.33, 23.126], [0.359, 3.561, 21.077], [9.284, 4.813, 20.565], [0.262, 1.89, 24.652], [9.009, 5.995, 24.23], [5.513, 2.216, 22.841], [0.632, 5.898, 19.941], [7.315, 7.468, 19.05], [5.512, 5.994, 24.231], [9.011, 2.218, 22.839], [0.259, 4.699, 24.598], [5.839, 6.106, 19.435], [4.45, 1.523, 17.785], [1.859, 3.106, 19.033], [2.01, 7.464, 22.837], [9.0, 4.096, 18.766], [7.26, 8.583, 23.127], [8.949, 9.3, 12.547], [8.689, 7.91, 14.67], [0.891, 7.019, 15.098], [3.494, 2.9, 16.62], [1.443, 1.347, 14.404], [7.597, 2.272, 18.624], [1.467, 1.073, 20.181], [7.636, 3.039, 14.162], [9.145, 9.474, 16.347], [0.206, 8.113, 17.245], [1.378, 0.202, 18.468], [8.317, 3.014, 16.564], [4.024, 0.724, 19.618], [0.833, 10.03, 15.537], [4.89, 8.832, 14.855], [2.888, 7.886, 15.843], [3.642, 0.014, 16.744], [9.248, 2.744, 12.63]]}, "structure_after_r2SCAN": {"cell_angstrom": [10.5, 10.5, 30.0], "elements": "O Si O O O O O O O O O O O Si Si Si O O Si Si O O O O Si Si O Si Si O Si O Si O O O O Si O Si Si O O O Si O O O O O Si O O O O O O O Si O Si O Si O O Si Si Si Si O O O Hf O O Hf Hf O O O O O O O O O O O O Hf O O O Hf O Hf O O O O O O Hf O Hf O O Hf Hf Hf O O Hf O O O Hf Hf O O O O Hf O Hf Hf O Hf O Hf O Hf O O Hf Hf O O O Hf O O O Hf Pb O Pb O Pb Ce Ce Pb Pb O O O O O Pb O O O", "tags": "011001110001000011001101111100011001001110000010100101100001111000110011111211222221112122211112112122211122112122221122112121221122211222111212111111111111111111", "positions_angstrom": [[9.02, 7.674, 6.226], [7.507, 6.736, 14.541], [3.367, 6.658, 10.69], [6.569, 7.898, 8.836], [5.704, 0.952, 7.878], [3.165, 8.472, 12.56], [7.241, 6.419, 12.932], [2.592, 1.854, 9.659], [7.184, 9.766, 6.288], [5.627, 4.313, 5.66], [6.888, 3.154, 7.545], [1.123, 3.124, 11.543], [9.786, 10.264, 6.186], [10.114, 6.482, 6.564], [3.222, 9.884, 6.506], [6.782, 3.162, 5.917], [0.131, 7.794, 12.808], [2.042, 6.099, 12.862], [4.653, 4.762, 6.926], [9.652, 3.538, 6.201], [5.84, 6.094, 10.61], [0.772, 6.437, 10.569], [3.261, 10.345, 8.058], [5.812, 2.825, 9.898], [6.003, 5.769, 12.158], [2.146, 6.101, 9.8], [2.021, 9.935, 10.443], [0.544, 6.414, 12.157], [9.175, 4.836, 8.823], [6.327, 1.685, 5.426], [5.993, 0.391, 6.354], [6.976, 10.185, 10.279], [3.022, 9.923, 11.758], [0.166, 2.249, 6.059], [3.303, 5.57, 6.501], [10.174, 5.128, 12.586], [5.41, 5.811, 7.892], [2.508, 6.942, 6.918], [4.481, 10.166, 11.091], [5.347, 2.891, 11.429], [7.712, 8.866, 9.559], [2.224, 7.022, 8.511], [3.272, 8.268, 6.426], [9.987, 6.098, 8.156], [8.67, 9.215, 6.717], [1.891, 0.118, 5.885], [8.508, 8.135, 10.737], [4.352, 3.371, 7.762], [5.942, 1.535, 12.089], [10.084, 5.055, 5.754], [0.534, 0.724, 6.588], [9.633, 4.177, 10.225], [1.067, 7.062, 6.207], [2.64, 0.456, 12.902], [6.085, 4.111, 12.269], [8.748, 9.251, 8.338], [8.274, 3.358, 5.345], [9.363, 3.619, 7.784], [5.638, 2.512, 8.351], [3.765, 3.214, 11.514], [6.004, 10.425, 11.587], [4.663, 6.293, 12.932], [10.102, 3.736, 11.71], [4.597, 10.316, 5.786], [0.81, 0.624, 8.218], [6.348, 6.304, 9.092], [2.419, 3.162, 10.575], [3.329, 6.89, 12.266], [2.168, 0.381, 9.108], [7.698, 5.417, 9.087], [6.467, 9.559, 12.85], [2.326, 4.496, 9.63], [2.06, 4.224, 17.374], [6.96, 8.742, 20.944], [8.577, 6.67, 20.163], [1.809, 0.76, 24.196], [1.932, 9.276, 17.059], [2.006, 8.132, 18.875], [3.558, 7.158, 24.627], [3.558, 9.965, 24.568], [7.057, 9.967, 24.576], [7.06, 1.909, 24.626], [3.559, 4.716, 24.573], [7.133, 3.813, 20.909], [5.359, 3.154, 18.842], [8.026, 6.524, 17.53], [8.799, 4.763, 22.62], [0.331, 4.796, 16.555], [8.808, 7.484, 22.812], [8.808, 0.762, 24.198], [5.307, 10.011, 22.614], [8.628, 8.965, 18.834], [3.529, 5.933, 20.923], [5.201, 9.99, 20.401], [6.025, 1.094, 17.297], [1.809, 6.01, 24.2], [8.035, 5.242, 15.024], [6.182, 7.24, 15.285], [8.798, 10.011, 22.614], [-0.096, 8.987, 20.84], [7.057, 4.718, 24.581], [5.308, 4.762, 22.619], [5.31, 0.761, 24.2], [3.523, 3.363, 20.989], [5.224, 4.429, 20.441], [3.762, 8.666, 20.974], [3.558, 1.906, 24.626], [0.06, 3.347, 23.1], [8.581, 10.084, 20.529], [1.974, 4.663, 20.476], [1.806, 4.758, 22.618], [9.582, 1.176, 19.897], [3.561, 8.596, 23.097], [1.81, 2.232, 22.808], [5.309, 7.483, 22.814], [1.806, 10.007, 22.613], [3.764, 7.278, 19.486], [8.863, 4.826, 16.842], [0.056, 9.966, 24.566], [0.06, 7.158, 24.626], [2.874, 5.51, 18.567], [6.878, 0.704, 20.11], [0.059, 8.595, 23.096], [5.31, 8.633, 18.851], [7.059, 3.352, 23.103], [-0.059, 7.738, 19.268], [7.06, 7.16, 24.628], [3.56, 3.347, 23.1], [0.181, 3.538, 21.032], [9.074, 4.792, 20.539], [0.06, 1.907, 24.625], [8.807, 6.012, 24.203], [5.311, 2.234, 22.814], [0.405, 5.867, 19.903], [7.122, 7.462, 19.021], [5.31, 6.011, 24.204], [8.809, 2.235, 22.812], [0.058, 4.716, 24.571], [5.649, 6.106, 19.429], [4.219, 1.633, 17.735], [1.711, 3.124, 18.944], [1.809, 7.481, 22.81], [8.728, 4.072, 18.749], [7.058, 8.601, 23.1], [8.959, 9.304, 12.496], [8.705, 7.838, 14.69], [0.817, 7.129, 15.05], [3.372, 3.073, 16.566], [1.775, 1.214, 14.732], [7.4, 2.228, 18.502], [1.249, 1.139, 20.119], [7.594, 2.982, 14.05], [9.025, 9.461, 16.279], [0.06, 8.105, 17.256], [1.144, 0.245, 18.414], [8.144, 2.966, 16.552], [3.818, 0.711, 19.514], [0.711, 9.825, 15.483], [4.864, 8.907, 14.83], [2.896, 7.938, 15.975], [3.21, 0.294, 16.531], [9.181, 2.734, 12.545]]}, "run_times": ["melt and quench of 2 cells with the learned potential PET-MAD, 64 runs (162 atoms): 2,190 to 7,304 s each on 4 vCPUs (AMD EPYC, Intel Xeon).", "r²SCAN relaxation, 128 runs (162 atoms): 320 to 14,587 s each on 16 vCPUs (AMD EPYC, Intel Xeon).", "HSE06 single point, 3 runs (162 atoms): 591 to 923 s each on 16 vCPUs (AMD EPYC)."]}